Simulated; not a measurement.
{"step": "TiI4* + AlCl3* → AlCl3I* + TiI3*", "face": "Al₃Ti(110)", "about": "Part of a network of reactions for the thermal atomic layer deposition of Al3Ti on itself. The slab was cut from the crystal at rev-vdW-DF2's lattice (a = 3.833, c = 8.610 Å), and is 8.1 Å thick, with its lowest 57% of atoms held and Al outermost. In rev-vdW-DF2 it had the lowest surface energy of 23 endings of 9 low-index faces that aren't polar, each in its smallest cell, at chemical potentials midway between those of the film's equilibria with its two neighbouring solids. In rev-vdW-DF2's tests of this slab with Cl, CO and an adatom, a finer k-mesh than the energies' moved an energy of adsorption by up to 0.03 eV (1.9%), a wider cell (where the site was the same) by 0.007 eV (0.5%), and more held layers by 0.07 eV (4.5%), where the percentages are of those energies' mean size.", "method": "Plane-wave PAW DFT in our DFT code. rev-vdW-DF2 made the structures and vibrations, from starts that learned potentials proposed, and r²SCAN+rVV10, optB88-vdW and RPBE are single points on those structures. optB88-vdW is close kin to rev-vdW-DF2, so their agreement shows little, and RPBE has no dispersion, so it binds large fragments too weakly. A star marks what is adsorbed. Each fragment is alone in its cell on a clean face, where a film that grows is crowded and rough. Energies are electronic, with no zero-point energy unless they say so. The slab is Al66Ti18, with its lowest 48 atoms held, in a cell of 1.40 nm² by 25 Å, with a dipole correction. Its k-mesh is 2×2 shifted for structures and 3×3 shifted for energies, which are extrapolated from a Gaussian smearing of 0.2 eV. Each energy had a search for lower electronic states. rev-vdW-DF2's also tested for a magnet, and the other methods have spin only where it found one. Wavenumbers are with the slab held still, so by the reduced mass the stretch of a bond to one of its atoms is too low, by up to about half where that atom is much the lighter. Reactants and products are each at their lowest found, and apart, from runs that aren't among those timed here. For a metal complex that any cycle doses, a whole silane, H2, O2, O3 and N2O, that is only among the forms in which it lands from the gas. Atoms count as bonded within 1.22 times the sum of their covalent radii plus 0.1 Å, and hollows of different stacking aren't told apart.", "search": "The learned potential PET-MAD began 18 scans and 40 guesses with the bonds half made, and refined the lowest, which it also tried at 24 other places. Another learned potential climbed from 32 copies of the lowest tops. DFT tried 2 of the lowest paths, and a lower one may exist. Moves between sites and conformers are taken to be faster than the step. One calculator jumped between all these structures, which is the likely cause of any warning on its trajectory's energy.", "known_errors": ["Against 15 barriers of small molecules on Ru, Rh, Ir and NiAl, derived from measurements (three are those of functionals that match molecular beams, one of them RPBE), the mean absolute error was 0.41 eV (46% of the mean size) in rev-vdW-DF2, 0.50 (55%) in r²SCAN+rVV10, 0.35 (39%) in optB88-vdW and 0.16 (18%) in RPBE. On average rev-vdW-DF2 put the 7 from the gas 0.56 eV (77%) too low, the 5 splittings on the surface 0.29 eV (31%) too low and the 3 recombinations 0.28 eV (22%) too high. In rev-vdW-DF2, 29 differences between them of over 0.2 eV (0.87 on average) were 58% off, and 86% had the right sign. So rev-vdW-DF2 missed our pass mark (0.2 eV and 25%, with differences under 50% off and 85% right in sign). RPBE met it. Trends between faces are barely tested. No measured case had a halogen, a precursor or a large ligand, or was on Mo or a silicide.", "In all 26 whole reactions that were checked against tabulated enthalpies (of metal halides, carbonyls and RuO₄), all four methods put the way from the gaseous precursor to the film too far uphill, by a mean 1.6 to 1.9 eV a molecule (47% to 57% of the mean size). Their spread doesn't show this error, and how it's shared among the steps is unknown.", "A random 162 steps were searched again on PET-MAD alone, about three times as hard and from another seed. In rev-vdW-DF2 its top was over 0.1 eV lower (about 14% of a typical barrier) in 24, and that much higher in 11. Only 10 of the lower ones were converged saddles that lead to the products, and those were at most 0.5 eV lower.", "As a test of the program alone, VASP made r²SCAN+rVV10 single points on the same structures for 1099 steps of smaller fragments without spin. Its barriers differed from our DFT code's by a mean 0.004 eV (0.6% of their mean size), and by at most 0.03."], "outcome": "On the lowest proposed path DFT couldn't converge this step's saddle, so the barrier is only an estimate, which may be too high or too low. The top is no stationary point: DFT relaxed it with its reacting coordinates held where PET-MAD's path was highest, and with springs on any other bond within the adsorbate that was about to part. ", "reaction_energy_eV": {"rev-vdW-DF2": 0.76, "r²SCAN+rVV10": 0.87, "optB88-vdW": 0.65, "RPBE": 0.49, "range": "0.38 eV, 55% of their mean size (0.22 eV without RPBE)", "signs": "agree"}, "in_rev-vdW-DF2": {"apart": {"TiI4*": "Ti to 4 Al and 1 Ti; I to 1 Al (×4)", "AlCl3*": "Al to 4 Al and 1 Ti; Cl to 1 Al (×2)", "AlCl3I*": "Cl to 1 Al; I to 1 Al", "TiI3*": "Ti to 4 Al and 1 Ti; I to 1 Al (×2); I to 2 Al"}, "at_the_top": {"bonds_to_the_slab_Å": {"Ti1–Ti(s)": [2.69], "Ti1–Al(s)": [2.76, 2.91, 2.99, 3.17], "I2–Al(s)": [3.02, 3.12], "I3–Al(s)": [2.8], "I4–Al(s)": [2.8], "I5–Al(s)": [2.65], "Al6–Al(s)": [2.75], "Cl7–Al(s)": [2.35], "Cl8–Al(s)": [2.46]}, "own_bonds_Å": {"Ti1–I2": 2.81, "Ti1–I3": 2.73, "Ti1–I4": 2.79, "I5–Al6": 3.13, "Al6–Cl7": 2.47, "Al6–Cl8": 2.33, "Al6–Cl9": 2.14}, "bader_charge_e": -2.25, "bader_charges_e": {"Ti1": 1.04, "I2": -0.55, "I3": -0.58, "I4": -0.57, "I5": -0.65, "Al6": 1.56, "Cl7": -0.85, "Cl8": -0.85, "Cl9": -0.8}, "work_function_eV": {"clean": 4.3, "with_it": 5.06}, "d_band_centre_of_the_bonded_atoms_when_clean_eV": 1.23, "moment_of_the_cell_μB": 0.73, "largest_move_of_a_slab_atom_Å": 0.18, "wavenumbers_cm-1": "20i 17 25 30 43 44 48 55 55 61 69 71 88 93 95 99 118 123 148 162 175 191 201 226 236 289 471", "structure_Å": "Ti1 0.00 0.00 1.40; I2 2.34 -1.05 2.57; I3 -1.78 -1.49 2.84; I4 0.21 2.46 2.71; I5 -4.09 1.84 2.71; Al6 -6.37 3.94 2.23; Cl7 -7.77 5.96 2.22; Cl8 -4.60 5.45 2.36; Cl9 -7.05 3.34 4.17; Ti(s) -0.36 0.14 -1.26; Al(s) 1.04 2.35 0.04; Al(s) -1.74 -2.05 0.10; Al(s) -1.72 2.25 -0.02; Al(s) 1.01 -2.12 -0.04; Al(s) 3.71 -1.99 0.05; Al(s) -4.43 2.24 0.11; Al(s) -7.12 2.35 0.11; Al(s) -7.17 6.62 0.05; Al(s) -4.45 6.49 0.14"}}, "doubts": ["Some of these results are doubtful; see the notes after them."], "notes_on_the_results": {"doubts": ["TiI4* has a moment in r²SCAN+rVV10 that differs from rev-vdW-DF2's by over 2 μB, so that energy may include the slab's own magnetism.", "The top has a moment in r²SCAN+rVV10 that differs from rev-vdW-DF2's by over 2 μB, so that energy may include the slab's own magnetism.", "The top had the program's warning on its electronic state: unconfirmed state."]}, "run_times": ["a search for a fragment's poses with the learned potential PET-MAD (89 atoms): 531 s on 16 vCPUs (AMD EPYC).", "a search for a step's saddles with the learned potential PET-MAD (93 atoms): 1,546 s on 16 vCPUs (AMD EPYC).", "rev-vdW-DF2 search for a saddle and its ends in our DFT code, with the learned potential PET-MAD choosing the steps, 2 runs (93 atoms): 1,162 to 2,471 s each on 16 vCPUs (AMD EPYC, Intel Xeon).", "rev-vdW-DF2 relaxation of a slab in our DFT code (84 atoms): 22 s on 16 vCPUs (AMD EPYC).", "rev-vdW-DF2 single point on a slab in our DFT code, with a search for lower electronic states, 3 runs (84 to 93 atoms): 16 to 228 s each on 16 vCPUs (AMD EPYC).", "r²SCAN+rVV10 single point on a slab in our DFT code, with a search for lower electronic states, 2 runs (84 to 93 atoms): 87 to 1,116 s each on 16 vCPUs (AMD EPYC).", "optB88-vdW single point on a slab in our DFT code, with a search for lower electronic states, 2 runs (84 to 93 atoms): 23 to 200 s each on 16 vCPUs (AMD EPYC).", "RPBE single point on a slab in our DFT code, with a search for lower electronic states, 2 runs (84 to 93 atoms): 21 to 125 s each on 16 vCPUs (AMD EPYC).", "searches for saddles and their ends with a learned potential, and not DFT (93 atoms): 39 s on one shared H100.", "rev-vdW-DF2 force constants of an adsorbate by finite differences in our DFT code, 2 runs (93 atoms): 407 to 799 s each on 16 vCPUs (AMD EPYC, Intel Xeon)."]}